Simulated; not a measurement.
{"formula": "KBiMnBr6", "space_group": "P-31c", "property": "relaxed structure and formation energy", "method": {"name": "r²SCAN+U+rVV10 (U = 1.7 eV on Mn)", "program": "dft", "known_error": "On oxides and halides with a U in our tests, it missed measured formation enthalpies by 0.03 eV per atom and volumes by 2% on average. Its competing phases and elements may have used any of our builds. Put on one zero, their energies agreed within 0.13 meV per atom in nine of ten, but about one magnetic run in fifty ended in another state."}, "notes": ["A learned potential took the relaxation's first steps, and DFT finished it. No distortion of lower symmetry was looked for, except any that an order of spins or orbitals brings, so the crystal may be unstable against one.", "The values with spin–orbit coupling rest on a further run, with no atom moved and the spins started along c. All the others leave it out. In our tests on four compounds of Pb, formation energies lay 0.12 eV per atom below measured enthalpies on average without the coupling, and 0.03 below with it.", "The hull is built from a list of measured and predicted phases of these elements, in the same method. Most of those were relaxed by a learned potential and then loosely by DFT, which in a few left the potential's cell as it was.", "The energies of the metals with a U, and of O₂, F₂ and Cl₂, each have a shift that is fitted to measured formation enthalpies.", "Our list of phases has no other structure of this formula, so none was compared.", "Its gap is called direct or indirect in the zone of the magnetic cell, which is twice as large as the crystal's primitive cell and folds its bands.", "In our tests on five chlorides and bromides, the gap in r²SCAN with a U was up to 1.5 eV too narrow.", "With spin–orbit coupling a gap in r²SCAN+U+rVV10 is usually too narrow, so it needn't be nearer the real one than the gap without.", "r²SCAN+U+rVV10 can choose the wrong magnetic order, or give one to a crystal that really has none."], "caution": "Some of these results are doubtful; see the notes after them.", "structure": {"cell": {"a": 7.178, "c": 13.752}, "sites": [["K", "2b", 0, 0, 0], ["Bi", "2c", "1/3", "2/3", 0.25], ["Mn", "2d", "2/3", "1/3", 0.25], ["Br", "12i", 0.0179, 0.3777, 0.6337]], "relaxed_in": "r²SCAN+U+rVV10 (U = 1.7 eV on Mn)", "before_relaxation": {"source": "a calculated one from the Alexandria database", "space_group": "P-31c", "cell": {"a": 7.264, "c": 14.578}, "sites": [["K", "2b", 0, 0, 0], ["Bi", "2c", "1/3", "2/3", 0.25], ["Mn", "2d", "2/3", "1/3", 0.25], ["Br", "12i", 0.0196, 0.3804, 0.6403]]}}, "values": {"formation_energy_eV_per_atom": -1.224, "energy_above_hull_meV_per_atom": 21, "band_gap_eV": 3.73, "gap_is_direct": true, "least_direct_gap_eV": 3.73, "density_g_per_cm3": 4.23, "volume_Å3_per_atom": 34.09, "magnetic_order": "antiferromagnetic", "kind_of_order_is_decided_in_this_method": false, "net_moment_μB_per_formula_unit": 0.0, "formation_energy_with_spin_orbit_eV_per_atom": -1.179, "band_gap_with_spin_orbit_eV": 2.72, "dimensions_of_bonding": 3, "is_polar": false, "nearest_neighbours_Å": {"Mn–Br": 2.7, "Bi–Br": 2.87, "K–Br": 3.22}, "neighbours": {"K": "6 Br at 3.22 Å [KBr₆ octahedron]", "Bi": "6 Br at 2.87 Å [BiBr₆ octahedron, angles 81 to 97°]", "Mn": "6 Br at 2.70 Å [MnBr₆ octahedron, angles 87 to 97°]", "Br": "1 Mn at 2.70 Å, 1 Bi at 2.87 Å (Mn–Br–Bi 96°) and 1 K at 3.22 Å"}, "lowest_mixture_of_other_formulas": [{"formula": "K2BiBr5", "space_group": "Pnma", "share_of_atoms": 0.444, "formation_energy_eV_per_atom": -1.449, "structure_is_by_analogy": true}, {"formula": "MnBr2", "space_group": "P-3m1", "share_of_atoms": 0.333, "formation_energy_eV_per_atom": -1.259, "structure_is_from": "the Materials Project"}, {"formula": "BiBr3", "space_group": "C2/m", "share_of_atoms": 0.222, "formation_energy_eV_per_atom": -0.814, "structure_is_from": "the Materials Project"}], "energy_above_that_mixture_meV_per_atom": 21}, "notes_on_the_results": {"notes": ["Through its 6 Br, Bi shares edges with 3 Mn. Through its 6 Br, Mn shares edges with 3 Bi. That count leaves out K.", "The formation energy is relative to bcc K, rhombohedral Bi, Mn's fitted energy and solid Br₂.", "The magnetic order is undecided, since the lowest states are too close to rank with confidence. The spins lie 7.2 Å or more apart and hardly couple, so they would be paramagnetic at all but the lowest temperatures.", "The gap depends on the order: in r²SCAN+U+rVV10 and on the same k-points, another state, with a net moment of 5.0 μB per formula unit, has a gap that is 0.06 eV narrower.", "Occupations of the d shells' natural orbitals, out of 1 for each spin, with U = 1.7 eV on Mn: Mn, majority 1.00 × 5 and minority 0.10 × 2, 0.02 × 3.", "Its band edges weren't searched for again with spin–orbit coupling, so its gap with that may be too wide."]}, "run_times": {"relaxation_and_ground_state": ["The learned potential PET-OMat, first guess at the structure, which DFT may not use (18 atoms): 14 s on 4 vCPUs (Intel Xeon).", "r²SCAN+U+rVV10 single point, 10 runs (spin-polarised): from 6 s (18 atoms, 32 k-points) to 25 s (36 atoms, 54 k-points) on 16 vCPUs, summing to 2.0 min.", "r²SCAN+U+rVV10 relaxation (18 atoms, 32 k-points, spin-polarised, 7 steps): 13 s on 16 vCPUs (AMD EPYC).", "r²SCAN+U+rVV10 single point with band energies, 3 runs (36 atoms, spin-polarised): from 18 s (6 k-points, bands at 13 k-points) to 3.2 min (54 k-points, bands at 63 k-points) on 16 vCPUs, summing to 4.2 min.", "r²SCAN+U+rVV10+SOC single point with band energies (36 atoms, 6 k-points, bands at 13 k-points): 51 s on 16 vCPUs (AMD EPYC).", "Together these used 2.0 vCPU-hours."]}}